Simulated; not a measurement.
{"formula": "C36H28CuN2O2", "space_group": "P-1", "property": "electric field gradients and quadrupole couplings", "method": {"name": "r²SCAN+rVV10", "program": "dft", "known_error": "In our tests on 74 crystals, none a known magnet or with a U, 83 quadrupole couplings lay typically 10% from the measured ones, but small ones can be far off, and in four salts with nearly degenerate d orbitals Fe's Mössbauer splittings were mostly 1.6 to 3 times too large."}, "notes": ["The gradients are for atoms at rest. Vzz is the tensor's principal value of largest size. A coupling is the size of eQVzz/h, for the isotope's tabulated quadrupole moment Q (Stone, IAEA, INDC(NDS)-0833, 2021). A site's number counts its element's sites in the structure's order.", "The gradients are those of the magnetic state, whose order, uneven filling of the orbitals or slight distortion can give a site a gradient or an asymmetry that the structure's symmetry forbids. Where it makes a site's atoms differ, the largest is given. An NQR line leaves out the hyperfine field of that order, which would split it.", "Our tests had no ²H, and no ¹⁴N in a molecule. Where water or a CH₃, NH₃ or NH₄ group turns, a measured coupling is an average, and can be far smaller.", "The remaining notes are on the crystal's structure and ground state.", "r²SCAN binds monovalent Cu in oxides too weakly against divalent Cu and the metal, by about 0.1 eV for each Cu atom in our test against measurement. So it makes Cu₂O unstable against CuO and Cu, though the real one is stable.", "Without a U, the gap in r²SCAN+rVV10 of a compound with moments on an open d shell can be several times too narrow.", "r²SCAN+rVV10 can choose the wrong magnetic order, or give one to a crystal that really has none."], "caution": "Some of these results are doubtful; see the notes after them.", "values": {"sites": {"N": {"Vzz_1e21_V_per_m2": -3.79, "asymmetry": 0.94, "isotope": "14N", "quadrupole_coupling_size_MHz": 1.87, "highest_NQR_line_MHz": 1.85}, "H1": {"Vzz_1e21_V_per_m2": 2.83, "asymmetry": 0.06, "isotope": "2H", "quadrupole_coupling_size_MHz": 0.196, "highest_NQR_line_MHz": 0.15}, "H2": {"Vzz_1e21_V_per_m2": 2.92, "asymmetry": 0.07, "isotope": "2H", "quadrupole_coupling_size_MHz": 0.202, "highest_NQR_line_MHz": 0.155}, "H3": {"Vzz_1e21_V_per_m2": 2.86, "asymmetry": 0.07, "isotope": "2H", "quadrupole_coupling_size_MHz": 0.198, "highest_NQR_line_MHz": 0.152}, "H4": {"Vzz_1e21_V_per_m2": 2.83, "asymmetry": 0.05, "isotope": "2H", "quadrupole_coupling_size_MHz": 0.195, "highest_NQR_line_MHz": 0.149}, "H5": {"Vzz_1e21_V_per_m2": 2.71, "asymmetry": 0.08, "isotope": "2H", "quadrupole_coupling_size_MHz": 0.188, "highest_NQR_line_MHz": 0.145}, "H6": {"Vzz_1e21_V_per_m2": 2.94, "asymmetry": 0.06, "isotope": "2H", "quadrupole_coupling_size_MHz": 0.203, "highest_NQR_line_MHz": 0.155}, "H7": {"Vzz_1e21_V_per_m2": 2.89, "asymmetry": 0.06, "isotope": "2H", "quadrupole_coupling_size_MHz": 0.199, "highest_NQR_line_MHz": 0.153}, "H8": {"Vzz_1e21_V_per_m2": 2.87, "asymmetry": 0.06, "isotope": "2H", "quadrupole_coupling_size_MHz": 0.198, "highest_NQR_line_MHz": 0.152}, "H9": {"Vzz_1e21_V_per_m2": 2.82, "asymmetry": 0.03, "isotope": "2H", "quadrupole_coupling_size_MHz": 0.195, "highest_NQR_line_MHz": 0.147}, "H10": {"Vzz_1e21_V_per_m2": 2.91, "asymmetry": 0.08, "isotope": "2H", "quadrupole_coupling_size_MHz": 0.201, "highest_NQR_line_MHz": 0.155}, "H11": {"Vzz_1e21_V_per_m2": 2.87, "asymmetry": 0.06, "isotope": "2H", "quadrupole_coupling_size_MHz": 0.198, "highest_NQR_line_MHz": 0.151}, "H12": {"Vzz_1e21_V_per_m2": 2.79, "asymmetry": 0.04, "isotope": "2H", "quadrupole_coupling_size_MHz": 0.193, "highest_NQR_line_MHz": 0.147}, "H13": {"Vzz_1e21_V_per_m2": 2.83, "asymmetry": 0.06, "isotope": "2H", "quadrupole_coupling_size_MHz": 0.195, "highest_NQR_line_MHz": 0.149}, "H14": {"Vzz_1e21_V_per_m2": 2.76, "asymmetry": 0.03, "isotope": "2H", "quadrupole_coupling_size_MHz": 0.191, "highest_NQR_line_MHz": 0.144}, "Cu": {"Vzz_1e21_V_per_m2": 2.65, "asymmetry": 0.66, "Vzz_axis": "at 24° to its shortest bond (to O)", "isotope": "63Cu", "quadrupole_coupling_size_MHz": 14.1, "highest_NQR_line_MHz": 7.54}, "C1": {"Vzz_1e21_V_per_m2": 2.37, "asymmetry": 0.15}, "C2": {"Vzz_1e21_V_per_m2": 2.96, "asymmetry": 0.28}, "C3": {"Vzz_1e21_V_per_m2": 0.64, "asymmetry": 0.59}, "C4": {"Vzz_1e21_V_per_m2": 3.12, "asymmetry": 0.95}, "C5": {"Vzz_1e21_V_per_m2": 2.81, "asymmetry": 0.21}, "C6": {"Vzz_1e21_V_per_m2": 2.49, "asymmetry": 0.31}, "C7": {"Vzz_1e21_V_per_m2": 3.39, "asymmetry": 0.29}, "C8": {"Vzz_1e21_V_per_m2": 3.63, "asymmetry": 0.5}, "C9": {"Vzz_1e21_V_per_m2": 2.27, "asymmetry": 0.49}, "C10": {"Vzz_1e21_V_per_m2": 2.63, "asymmetry": 0.22}, "C11": {"Vzz_1e21_V_per_m2": 2.65, "asymmetry": 0.15}, "C12": {"Vzz_1e21_V_per_m2": -2.68, "asymmetry": 0.37}, "C13": {"Vzz_1e21_V_per_m2": 2.36, "asymmetry": 0.28}, "C14": {"Vzz_1e21_V_per_m2": 3.1, "asymmetry": 0.14}, "C15": {"Vzz_1e21_V_per_m2": 2.8, "asymmetry": 0.33}, "C16": {"Vzz_1e21_V_per_m2": 2.7, "asymmetry": 0.17}, "C17": {"Vzz_1e21_V_per_m2": 2.57, "asymmetry": 0.27}, "C18": {"Vzz_1e21_V_per_m2": 0.59, "asymmetry": 0.26}, "O": {"Vzz_1e21_V_per_m2": 11.7, "asymmetry": 0.73, "isotope": "17O", "quadrupole_coupling_size_MHz": 7.22, "highest_NQR_line_MHz": 2.0}}}, "structure": {"cell": {"a": 7.208, "b": 9.428, "c": 10.49, "alpha": 103.26, "beta": 96.51, "gamma": 106}, "sites": [["N", "2i", 0.1407, 0.9391, 0.8578], ["H", "2i", 0.0443, 0.6185, 0.5711], ["H", "2i", -0.0216, 0.6571, 0.8744], ["H", "2i", 0.1379, 0.4553, 0.863], ["H", "2i", 0.2491, 0.6656, 0.4096], ["H", "2i", 0.2601, 0.9693, 0.6957], ["H", "2i", 0.2477, 0.3639, 0.3312], ["H", "2i", 0.3248, 0.7699, 0.2181], ["H", "2i", 0.3172, 0.2234, 0.1495], ["H", "2i", 0.3325, 0.4811, 0.1033], ["H", "2i", 0.3784, 0.1008, 0.5902], ["H", "2i", 0.4526, 0.2177, 0.4112], ["H", "2i", 0.4357, 0.3804, 0.8741], ["H", "2i", 0.4756, 0.0242, 0.1405], ["H", "2i", 0.4766, 0.5706, 0.2648], ["Cu", "1a", 0, 0, 0], ["C", "2i", 0.0031, 0.2556, 0.5697], ["C", "2i", 0.0503, 0.3221, 0.4656], ["C", "2i", 0.0717, 0.1087, 0.7269], ["C", "2i", 0.0865, 0.8657, 0.2121], ["C", "2i", 0.121, 0.1731, 0.6181], ["C", "2i", 0.1324, 0.6819, 0.8672], ["C", "2i", 0.1606, 0.7284, 0.371], ["C", "2i", 0.1654, 1.0053, 0.7616], ["C", "2i", 0.2037, 0.7855, 0.2663], ["C", "2i", 0.2116, 0.3112, 0.4104], ["C", "2i", 0.223, 0.5692, 0.8616], ["C", "2i", 0.2378, 0.8277, 0.8613], ["C", "2i", 0.2829, 0.1613, 0.5571], ["C", "2i", 0.3273, 0.2289, 0.4562], ["C", "2i", 0.4214, 0.5994, 0.8528], ["C", "2i", 0.4372, 0.861, 0.8568], ["C", "2i", 0.4731, 0.2522, 0.1465], ["C", "2i", 0.4827, 0.5241, 0.1602], ["O", "2i", 0.1351, 0.9126, 0.1108]], "relaxed_in": "r²SCAN+rVV10", "starting_structure": "a measured one from the Crystallography Open Database"}, "ground_state": {"method": "r²SCAN+rVV10", "program": "dft", "energy_above_hull_meV_per_atom": 179, "magnetic_order": "ferromagnetic", "kind_of_order_is_decided_in_this_method": false}, "notes_on_the_results": {"notes": ["By Löwdin's projections, Cu's d orbitals hold 9.33 electrons, and dxy + dx²−y² − (dxz + dyz)/2 − dz² is +0.27, with z along the axis of Vzz. These counts move charge from anions to cations, so they compare only between sites with like neighbours, and to about 0.03 electron. A positive imbalance makes Vzz more positive, but uneven p orbitals, which aren't counted, often outweigh it.", "Where the asymmetry is near 1, Vzz's sign and axis say little.", "The remaining notes are on the crystal's structure and ground state.", "Its volume ends 7% smaller and its cell's b ends 8% shorter than in the measured structure from which it began. The calculation leaves out thermal and zero-point expansion.", "The magnetic order is undecided, since the lowest states are too close to rank with confidence. The spins lie 7.2 Å or more apart and hardly couple, so they would be paramagnetic at all but the lowest temperatures."]}, "run_times": {"this_property": ["r²SCAN+rVV10 single point with electric field gradients (69 atoms, 60 k-points, spin-polarised): 1.8 min on 16 vCPUs (Intel Xeon).", "r²SCAN+rVV10 single point (69 atoms, 60 k-points, spin-polarised): 2.7 min on 16 vCPUs (Intel Xeon).", "Together these used 71 vCPU-minutes."]}}